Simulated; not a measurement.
{"formula": "SrWO4", "space_group": "I4_1/a", "property": "point defect", "of": {"defect": "Nb on W's site"}, "method": {"name": "HSE06 supercell at one k-point, with the atoms held where r²SCAN left them after a search in PBEsol, and corrected for its size", "program": "VASP 6.6.1, with our DFT code for the band gap and the permittivities, and pydefect 0.10.1 for the correction", "known_error": "Only two deep acceptors' levels were checked, which were 0.06 and 0.13 eV deeper than measured; it binds localised holes less deeply than our study in r²SCAN, by up to 2 eV in the widest gaps."}, "notes": ["Charges from +3 to −1 were calculated, in a supercell of 60 atoms whose images lie 10.5 Å apart. There, at one k-point, VASP relaxed 16 defect structures with PBEsol, and then, with r²SCAN, the best at each charge that the defect held. A relaxation stops, often at its first step in the second functional, once it is predicted to gain under 4 meV more in the first or 8 meV in the second, and that gain is counted. One that runs out of steps may have up to 50 meV left. The size correction (after Kumagai and Oba) uses a static permittivity of 7.6 to 9.2 by axis.", "Where Nb has a partly filled d or f shell, its levels are less sure, since its structures and spins are r²SCAN's, and a hybrid too can misplace such a shell.", "This Nb has no valence electron left to give once the defect's charge is −1, so at +1 the further holes are on the host's atoms, some of which may have formed a new bond. Only the nearest neighbours are listed, so longer bonds may be left out.", "In such a compound of W, HSE06's gap may be too wide as well as too narrow, and the levels' depths err with it.", "The remaining notes are on the crystal's structure and ground state.", "In a wide-gap oxide of Ti, V, Nb, Ta, Mo or W, the gap in r²SCAN is typically 0 to 15% below the measured edge of absorption, by our tests."], "caution": "Some of these results are doubtful; see the notes after them.", "values": {"host_band_gap_eV": 6.05, "stable_charges": [1, -1], "further_charges_may_be_stable": true, "transition_levels": [{"charges": "+1/-1", "above_valence_band_eV": 1.5, "below_conduction_band_eV": 4.54}]}, "structure": {"origin_choice": 2, "cell": {"a": 5.431, "c": 11.936}, "sites": [["Sr", "4a", 0, 0.25, 0.125], ["W", "4b", 0, 0.25, 0.625], ["O", "16f", 0.1411, 0.015, 0.7076]], "relaxed_in": "r²SCAN", "starting_structure": "a calculated one from the Materials Project"}, "ground_state": {"method": "r²SCAN", "program": "our DFT code", "energy_above_hull_meV_per_atom": 0, "magnetic_order": "none"}, "notes_on_the_results": {"notes": ["VASP then ran HSE06 on five of the defect's structures and on the perfect cell, with the atoms held. Those are the states that were stable in r²SCAN or might become so, and the hybrid hasn't tested any other charge. The valence-band top is the perfect cell's highest level, moved by r²SCAN's step from its k-point to the true top, and the gap of 6.0 eV is HSE06's by our DFT code. These values leave out spin–orbit coupling, which narrows the ground state's gap by 0.05 eV.", "A charge of +2 isn't counted, since in r²SCAN the last carrier at +2 lies on the host, and is repelled by the defect.", "As the Fermi level rises through the gap, the defect's charge seems to go from +2 to +1, then −1. (+2/+1) isn't settled, and came out 0.43 eV above the valence-band top and 5.61 eV below the conduction-band bottom. (+1/−1) lies 1.50 eV above the valence-band top and 4.54 eV below the conduction-band bottom. It takes more than one electron at once (negative U), and there the charge 0 lies 0.15 eV higher.", "Counting from the valence-band top, the study from r²SCAN's energies, in the same gap, has (+2/+1) at 0.55 eV; (+1/0) unsettled at 0.94 eV; (0/−1) at 1.78 eV. Not all of that study's levels are settled.", "At a charge of −1, it has 4 O at 1.88 Å, where W had 4 O at 1.79 Å. At a charge of +1, it has 4 O at 1.82 to 2.02 Å, where W had 4 O at 1.79 Å, and lies 0.6 Å off the site, and one O atom has moved 1.0 Å off its site. At a charge of +2, with one unpaired electron and 84% of the atoms' spin on two O, it has 5 O at 1.80 to 2.19 Å, where W had 4 O at 1.79 Å, and lies 0.6 Å off the site, and one O atom has moved 1.3 Å off its site.", "At a charge of +2, HSE06 leaves a force of 2.0 eV/Å, net of any in the perfect cell, on an atom, so that state might gain up to some tenths of an eV by relaxing. The study in r²SCAN traps a hole 1.78 eV from the valence-band top, at a charge of 0. Methods can differ by half an eV or more on such a carrier, even on one structure."]}, "run_times": {"this_property": ["Our DFT code, r²SCAN single point (12 atoms, 75 k-points): 4 s on 4 vCPUs (AMD EPYC).", "Our DFT code, HSE06 single point with band energies (12 atoms, 32 k-points, bands at 1 k-point): 25 s on 16 vCPUs (AMD EPYC).", "Our DFT code, r²SCAN single point with band energies (12 atoms, 128 k-points, bands at 4 k-points): 10 s on 4 vCPUs (Intel Xeon).", "Our DFT code, r²SCAN DFPT Γ-point phonons, permittivity and Born charges with their ground state (12 atoms, 75 k-points): 3.2 min on 16 vCPUs (AMD EPYC).", "pydefect, finite-size charge corrections, 26 runs: 2 to 3 s each on 4 vCPUs (AMD EPYC), summing to 62 s.", "Its runs, timed or not, include those on the perfect crystal, and the semilocal search for the defect's structures."]}}